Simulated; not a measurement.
{"formula": "V2Rh3Si", "space_group": "Cmmm", "property": "magnetocrystalline anisotropy and orbital moments", "method": {"name": "r²SCAN with spin–orbit coupling, in the projected form, by second variation, summed by tetrahedra", "program": "dft", "known_error": "On 20 ferromagnetic metals in our tests, given their measured structures and orders, it had the measured easy direction for 16 and the anisotropy constant within a factor of two for 10, but another order can reverse its sign. r²SCAN has no unique form for spins that can tilt. On 60 random magnets with small cells, in the DFT code but with smearing, older PAW data and coarser k-meshes, the spin–orbit part in its multicollinear form, which we trust less, differed from the projected form's by a median of 21%, and had the other sign for 6. In the projected form, second variation came within 10% of self-consistent runs for 56 of the 58 of those that had both."}, "notes": ["In the calculated order, spins are opposed in all of the V1–V3 pairs at 2.83 Å and in none of the V1–V2 pairs at 3.43 Å. An element's sites are numbered as they come in the structure. The real crystal's pattern can be another.", "The anisotropy is for 0 K, and includes the dipolar energy. We haven't tested the orbital moments against measurements.", "The remaining notes are on the crystal's structure and ground state.", "r²SCAN can give a metal moments that are too large, or that the real one lacks, and can choose the wrong order."], "caution": "Some of these results are doubtful; see the notes after them.", "values": {"anisotropy_constant_MJ_per_m3": 0.041, "anisotropy_energy_meV_per_magnetic_atom": 0.014, "easy_axis": "a", "hard_axis": "c", "direction_is_clear_of_the_k_point_error": false, "spin_magnetisation_T": 0.08, "orbital_moments_μB": {"spins along a": {"V1": -0.004, "V2": 0.0, "V3": -0.007, "Rh1": -0.003}, "spins along b": {"V1": -0.011, "V2": -0.004, "V3": -0.007, "Rh1": -0.006}}}, "structure": {"cell": {"a": 3.924, "b": 11.885, "c": 6.868}, "sites": [["V", "2a", 0, 0, 0], ["V", "2d", 0, 0, 0.5], ["V", "4i", 0, 0.3284, 0], ["Rh", "4l", 0, 0.5, 0.2596], ["Rh", "8n", 0, 0.1697, 0.2786], ["Si", "4j", 0, 0.3408, 0.5]], "relaxed_in": "r²SCAN", "starting_structure": "a calculated one from the Alexandria database"}, "ground_state": {"method": "r²SCAN", "program": "dft", "energy_above_hull_meV_per_atom": 54, "magnetic_order": "ferrimagnetic"}, "notes_on_the_results": {"notes": ["Spin–orbit coupling is added to the collinear state by second variation. In r²SCAN the spin moments within atomic spheres are V1 1.51; V2 1.10; V3 −0.37 and −1.34; Rh2 0.03 μB. The magnetic atoms are taken to be those of V1, V2 and V3.", "The easiest direction comes out as a. Spins along b cost 0.0138 meV per magnetic atom more, and along c, the hardest, 0.0415. The barrier between the first two is K = 0.041 MJ/m³, to within about 0.040 from the k-points and how they are summed. K is too near its error, so which direction is easier isn't settled.", "In meV per magnetic atom, the energy along b less that along a is made of −0.0020 from spin–orbit coupling in second variation with smearing, +0.0068 from removing the smearing and +0.0090 from the dipolar fields between the atoms (without a sample's shape). Half the change in each element's spin–orbit energy is V −0.0015, Rh −0.0047, Si +0.0001. That splits what two elements cause together equally between them, and would add up to the first part if second order were exact. Here the shares add up to −0.0061, which is far from it, so they are at best a rough guide to which element causes the anisotropy.", "Orbital moments are means over a site's atoms, projected on orthogonalised (Löwdin) atomic orbitals, in second variation, and positive where parallel to the atom's spin.", "The anisotropy field 2|K|/M would be 1.23 T and the hardness 2.70, but no field, magnetic hardness or energy product is given as a value, since K's sign isn't settled.", "The dipolar part is summed over the spin density of the run without spin–orbit coupling. It leaves out each atom's field on itself, taking an atom to be all the points that lie nearest to it. With touching spheres as the atoms, it would be +0.0089 meV per magnetic atom, in place of +0.0090.", "In its projected form, r²SCAN sees the spin density only along the direction that is being tested, so a tilt of the spins away from that direction has no exchange field.", "The finest k-mesh has 2,400 points. The directions' energies are summed on it by tetrahedra, which have no smearing but converge more slowly with the k-mesh. The density, the spin and orbital moments and the elements' shares have a Gaussian smearing of 0.1 eV. The PAW data and the cutoff, of 495 eV, are the defaults of the DFT code.", "The remaining notes are on the crystal's structure and ground state.", "In its magnetic order, a distortion shifts atoms by up to 0.02 Å, which is averaged out in the structure that is given."]}, "run_times": {"this_property": ["r²SCAN single point (12 atoms, 300 k-points, spin-polarised): 2.3 min on 4 vCPUs (Intel Xeon).", "NumPy and SciPy, dipolar sum over the spin density: 7 s on 4 vCPUs (Intel Xeon).", "r²SCAN single point with force-theorem magnetic anisotropy, continued from the converged state (12 atoms, 300 k-points, 2,400-point k-mesh for the non-self-consistent bands, spin-polarised): 16 min on 4 vCPUs (Intel Xeon).", "Together these used 72 vCPU-minutes."]}}